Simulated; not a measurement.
{"formula": "ZnMnSeS", "space_group": "R3m", "property": "lattice thermal conductivity", "of": {"temperature_K": 300}, "method": {"name": "the phonons' Boltzmann equation with three-phonon, four-phonon and isotope scattering but none by spins, and wave-like tunnelling between branches, on forces from r²SCAN", "program": "The DFT code, phono3py 4.13 and FourPhonon 1.3, with our own scripts for the force constants", "known_error": "In our test of r²SCAN near 300 K on 44 crystals that are bonded in three dimensions, it lay typically 13% above single crystals' measured values and 50% above polycrystals', and one in ten was off by a factor of 2. None of those was a metal or a magnet, or held hydrogen."}, "notes": ["Se and S are ordered here on sites with like surroundings, over which a real sample may mix them at random. The conductivity is the ordered model's. Scattering by disorder is left out, so the disordered alloy's may be several times lower, above all where it mixes unlike masses.", "The conductivity is a mean over directions, for the perfect lattice as it is at 0 K, whether or not that survives to this temperature.", "The force constants were fitted to the forces in 108 randomly displaced supercells, with Born charges found by perturbation theory with PBEsol+U, on the crystal as relaxed in that, with a U of 3.9 eV on Mn.", "The strongest bonds set the cubic forces' share, which says little of a loosely held atom.", "The carriers' medians are weighted by the heat that each mode carries, and that of the free path needn't be the product of the other two. These medians follow whichever modes still carry the heat, so more scattering can raise them.", "Branches are counted from the lowest at each wavevector.", "The phonons' mesh has 3,249 wavevectors, and a listed mode's share of the heat is that of all its equivalent wavevectors together. The modes nearest Γ also stand for the longer waves that the mesh misses, so their shares, and those of the lowest frequencies, depend on the mesh. The four-phonon rates are sampled at random, so the lifetime and share of a mode that is scattered mostly that way can be far off.", "Tunnelling between branches is in the conductivity, and is left out of the shares of the heat and of the medians.", "The grains' walls are taken to scatter every phonon. The values by axis within one grain include tunnelling.", "The heat capacity and the diffusivity too are the vibrations' alone.", "Wavevectors q are in the reciprocal axes of the conventional cell.", "The remaining notes are on the crystal's structure and ground state.", "A non-collinear magnetic order, of which none was calculated, may be lower.", "r²SCAN can choose the wrong magnetic order, or give one to a crystal that really has none."], "caution": "The crystal's structure or ground state is in some doubt; see the notes after the results.", "values": {"conductivity_W_per_m_K": 14, "conductivity_by_axis_W_per_m_K": {"a": 14, "b": 14, "c": 13}, "isotopically_pure_conductivity_W_per_m_K": 14, "conductivity_in_100_nm_grains_W_per_m_K": 6.4, "conductivity_by_axis_within_one_100_nm_grain_W_per_m_K": {"a": 7.0, "b": 7.0, "c": 5.3}, "frequency_below_which_heat_is_carried_in_100_nm_grains_cm-1": {"50%": 62, "90%": 132}, "percent_of_heat_by_the_lowest_three_branches_in_100_nm_grains": 68, "lattice_thermal_diffusivity_mm2_per_s": 7.9, "isochoric_heat_capacity_MJ_per_m3_K": 1.74, "heat_carriers": {"median_free_path_nm": 120, "median_speed_km_per_s": 2.3, "median_lifetime_ps": 52, "percent_of_heat_capacity_that_carries_half_the_heat": 1.2}, "frequency_below_which_heat_is_carried_cm-1": {"50%": 43, "90%": 96}, "percent_of_heat_by_frequency_cm-1": {"0 to 20": 12, "20 to 40": 34, "40 to 60": 25, "60 to 80": 12, "80 to 100": 8, "100 to 120": 3, "120 to 140": 2, "over 140": 4}, "percent_of_heat_by_branch": {"1": 29, "2": 31, "3": 22, "4": 5, "5": 10, "6": 2, "7 to 12": 0}, "modes_that_carry_the_most_heat": [{"branch": 3, "at": "q = (1/19, 0, 0)", "equivalent_wavevectors": 6, "frequency_cm-1": 24, "speed_km_per_s": 4.8, "lifetime_ps": 170, "percent_of_heat": 4.2}, {"branch": 2, "at": "q = (1/19, 0, 0)", "equivalent_wavevectors": 6, "frequency_cm-1": 12, "speed_km_per_s": 2.4, "lifetime_ps": 510, "percent_of_heat": 3.1}, {"branch": 3, "at": "q = (1/19, 0, 1/3)", "equivalent_wavevectors": 6, "frequency_cm-1": 33, "speed_km_per_s": 4.3, "lifetime_ps": 140, "percent_of_heat": 2.7}, {"branch": 3, "at": "q = (0, 1/19, 1/3)", "equivalent_wavevectors": 6, "frequency_cm-1": 35, "speed_km_per_s": 4.5, "lifetime_ps": 110, "percent_of_heat": 2.3}, {"branch": 3, "at": "q = (1/19, 1/19, 1/3)", "equivalent_wavevectors": 12, "frequency_cm-1": 47, "speed_km_per_s": 4.3, "lifetime_ps": 72, "percent_of_heat": 2.1}, {"branch": 1, "at": "q = (1/19, 0, 0)", "equivalent_wavevectors": 6, "frequency_cm-1": 11, "speed_km_per_s": 2.2, "lifetime_ps": 340, "percent_of_heat": 1.9}, {"branch": 2, "at": "q = (1/19, 0, 1/3)", "equivalent_wavevectors": 6, "frequency_cm-1": 19, "speed_km_per_s": 2.5, "lifetime_ps": 290, "percent_of_heat": 1.8}, {"branch": 3, "at": "q = (1/19, 1/19, 0)", "equivalent_wavevectors": 6, "frequency_cm-1": 40, "speed_km_per_s": 4.4, "lifetime_ps": 100, "percent_of_heat": 1.7}], "heat_capacity_weighted_anharmonic_linewidth_percent_of_frequency": 1.5, "cubic_forces_at_classical_thermal_displacements_percent_of_harmonic": 22, "four_phonon_percent_of_heat_carrying_phonons_scattering": 16, "tunnelling_percent_of_conductivity": 1}, "structure": {"cell": {"a": 3.969, "c": 19.498}, "sites": [["Zn", "3a", 0, 0, 0], ["Mn", "3a", 0, 0, 0.4921], ["Se", "3a", 0, 0, 0.6227], ["S", "3a", 0, 0, 0.12]], "relaxed_in": "r²SCAN", "starting_structure": "a calculated one from the Alexandria database"}, "ground_state": {"method": "r²SCAN", "program": "dft", "energy_above_hull_meV_per_atom": 18, "magnetic_order": "antiferromagnetic"}, "notes_on_the_results": {"notes": ["The forces are those of the antiferromagnetic state that was calculated, at 0 K. Its spins then have less symmetry than the crystal, so the fit averages the force constants over their domains, and misses the harmonic forces by 2.4%. Heat that the spins carry is left out, and so is their scattering of phonons. That scattering would lower the lattice's part, above all where the spins are disordered. In our test at 300 K, MnF₂, MnO and MnTe, and NiO and Fe₂O₃ with a U, came out at 0.7 to 1.4 times their measured conductivities, but Cr₂O₃ at 3.4 times.", "The conductivity would be 21% higher without four-phonon scattering, and 1% lower in the relaxation-time approximation.", "Our own correction for the longest sound waves, which phono3py's mesh samples poorly, gives 10% of the conductivity.", "By the fitted force constants, the lowest optical mode at Γ is 60 cm⁻¹, moving the atoms mostly perpendicular to c, with 42% of its kinetic energy on Mn, 20% on S, 20% on Zn and 18% on Se; and the lowest mode of the waves that double the cell, at q = (0, 0, 3/2), is 38 cm⁻¹, moving the atoms mostly perpendicular to c, with 43% of its kinetic energy on Se and 42% on Zn. Under 40 cm⁻¹ the fit can be off by tens of cm⁻¹, and can hide a weak instability. A mode can be low because its atoms are heavy, so these shares needn't show which atom is held most loosely.", "A separate calculation of its harmonic spectrum, by frozen waves, found no imaginary mode at its own wavevectors.", "The remaining notes are on the crystal's structure and ground state.", "In its magnetic order, a distortion strains the crystal by up to 0.4%, which is averaged out in the structure that is given.", "Without a U, the gap in r²SCAN of a compound with moments on an open d shell can be several times too narrow."]}, "run_times": {"this_property": ["Drawing of randomly displaced supercells: 1 s on 4 vCPUs (AMD EPYC).", "r²SCAN single point, 104 runs (spin-polarised): from 7 s (24 atoms, 12 k-points) to 67 s (40 atoms, 2×2×2 k-mesh) on 16 vCPUs, summing to 31 min.", "r²SCAN single point, 8 runs (24 atoms, 2×2×2 k-mesh, spin-polarised): 12 to 27 s each on 4 vCPUs (AMD EPYC), summing to 2.5 min.", "PBEsol+U single point, 2 runs (8 atoms, spin-polarised): 11 s (60 k-points) and 22 s (225 k-points) on 4 vCPUs (AMD EPYC).", "PBEsol+U relaxation (8 atoms, 60 k-points, spin-polarised, 5 steps): 19 s on 4 vCPUs (AMD EPYC).", "PBEsol+U single point with band energies (8 atoms, 225 k-points, bands at 112 k-points, spin-polarised): 14 s on 16 vCPUs (AMD EPYC).", "PBEsol+U single point with band energies (8 atoms, 225 k-points, bands at 11 k-points, spin-polarised): 17 s on 4 vCPUs (AMD EPYC).", "PBEsol+U DFPT permittivity and Born charges with their ground state (8 atoms, 80 k-points, 270-point k-mesh for the density and further k-points of its own for the field's response, spin-polarised): 2.3 min on 16 vCPUs (Intel Xeon).", "phono3py and FourPhonon, phonon Boltzmann transport with three-phonon scattering and randomly sampled four-phonon processes, after a fit of force constants to given forces (4 atoms, 3,249 three-phonon q-points): 2.3 min on 16 vCPUs (AMD EPYC).", "Together these used 9.8 vCPU-hours."]}}